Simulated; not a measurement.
{"formula": "Li4DyTm3S8", "space_group": "R-3m", "property": "Bader charges", "method": {"name": "r²SCAN, with Bader's analysis of the density", "program": "our DFT code", "known_error": "In our tests on ten compounds of lanthanides with 4f in the core, our DFT code's charge on the lanthanide was 0.03 to 0.08 e higher than VASP's, and no other element's differed by more."}, "notes": ["A Bader charge is not an oxidation state: in a salt it's usually smaller, and in an alloy it also counts how the atoms share the space.", "Our own script averages the atoms' charges, and gives any maximum of the density on a bond between two like atoms of a non-metal or metalloid to those atoms.", "The remaining notes are on the crystal's structure and ground state.", "Dy and Tm are calculated as trivalent, with their 4f electrons held in the core, so those moments and levels are left out. Their PAW files are pslibrary's, regenerated with an added f projector that was set by agreement with VASP.", "Tm's empty 4f level may really lie below the conduction band, and narrow the gap.", "The gap in r²SCAN is usually too narrow, unless a real 4f level lies inside it."], "values": {"mean_charges_e": {"Li": 0.91, "Dy": 1.94, "Tm": 1.97, "S": -1.44}, "mean_basin_volumes_Å3": {"Li": 3.9, "Dy": 15.1, "Tm": 14.0, "S": 30.6}}, "structure": {"cell": {"a": 7.72, "c": 18.462}, "sites": [["Li", "3a", 0, 0, 0], ["Li", "9e", 0.5, 0, 0], ["Dy", "3b", 0, 0, 0.5], ["Tm", "9d", 0.5, 0, 0.5], ["S", "6c", 0, 0, 0.2488], ["S", "18h", 0.1651, 0.8349, 0.0841]], "relaxed_in": "r²SCAN", "starting_structure": "a calculated one from the Alexandria database"}, "ground_state": {"method": "r²SCAN", "program": "our DFT code", "energy_above_hull_meV_per_atom": 1, "magnetic_order_without_4f_moments": "none"}, "run_times": {"this_property": ["Our DFT code, r²SCAN single point with Bader charges (16 atoms, 5×5×5 k-mesh): 42 s on 4 vCPUs (Intel Xeon)."]}}